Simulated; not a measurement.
{"formula": "Pt3Sn2Ge2", "space_group": "C2/m", "property": "optical response and colour of a metal", "method": {"name": "r²SCAN", "program": "dft", "known_error": "In our tests on 21 metals, its reflectance near 633 nm missed the measured one by 4 percentage points in the median, but by 19 to 28 in copper, TiN and AuAl₂, and in an earlier test by 38 in VN."}, "notes": ["The spectrum is that of independent particles, without local fields or spin–orbit coupling. The free electrons' damping isn't calculated, but taken as 0.1 eV. The transitions between bands are smeared by 0.1 eV, and their lifetimes, which would smooth peaks and dips, are left out.", "A reflectance is a flat surface's at normal incidence, and the colour is that of its mirror reflection in daylight. They and ε are means over polarisations. The film is free-standing and has that mean ε, and the sunlight is AM1.5G. The sphere is far smaller than the wavelength, and a value for a range is a mean over photon energy.", "The lowest plasmon is taken as the first energy at which ε₁ rises through zero with an ε₂ under 2, or under 5 if that zero is sharp. The strongest peak of energy loss can lie far higher. Over 8 eV ε₁ often grazes zero, so the plasmon can be many eV wide, and another zero could have counted. Its energy hasn't been tested against measurement."], "values": {"unscreened_plasma_energy_of_free_electrons_eV": 5.52, "least_unscreened_plasma_energy_over_polarisations_eV": 4.09, "polarisation_of_plasmon_and_onset": "in the direction in which the crystal conducts best", "lowest_plasmon_eV": 16.87, "interband_onset_eV": null, "reflectance_percent": {"450 nm": 53, "550 nm": 55, "633 nm": 57, "650 nm": 57}, "permittivity_at_633_nm": {"ε1": -3.5, "ε2": 18}, "interband_ε2": {"0.5 eV": 52, "0.75 eV": 35, "1 eV": 31, "1.25 eV": 28, "1.5 eV": 27, "2 eV": 18, "3 eV": 16, "5 eV": 8.4}, "plasmonic_quality_−ε1/ε2_at_633_nm": 0.19, "colour_CIELAB": {"L*": 79, "a*": 1, "b*": 2, "C*": 2}, "sunlight_absorbed_by_an_opaque_piece_percent": 38, "daylight_through_a_10_nm_film_percent": 26, "width_of_hyperbolic_range_eV": 0.0, "absorption_of_a_small_sphere_in_water_um2_per_um3": {"400 to 700 nm": 15, "700 to 1350 nm": 4.6}, "mean_interband_ε2_from_800_to_2500_nm": 33}, "structure": {"cell": {"a": 12.631, "b": 3.913, "c": 6.377, "beta": 117.51}, "sites": [["Pt", "2a", 0, 0, 0], ["Pt", "4i", 0.2489, 0, 0.2205], ["Sn", "4i", 0.1179, 0, 0.4864], ["Ge", "4i", 0.3816, 0, 0.0364]], "relaxed_in": "r²SCAN", "starting_structure": "a calculated one from the Alexandria database"}, "ground_state": {"method": "r²SCAN", "program": "dft", "energy_above_hull_meV_per_atom": 63, "magnetic_order": "none"}, "notes_on_the_results": {"notes": ["The free electrons' plasma energy is 5.52 eV (6.7 along b, 5.5 at 22° from c and 4.1 at 50° from a). The plasmon is given for light polarised in the direction in which the crystal conducts best. With the transitions between bands, the lowest plasmon lies at 16.87 eV, where that polarisation's ε₁ rises through zero and ε₂, with the free electrons' part, is 0.89.", "For light polarised in the direction in which the crystal conducts best, the ε₂ of the transitions between bands is already over 1 at 0.3 eV, the lowest energy that is looked at, so no onset is given. A clear window, in which it stays under 1 just above the plasmon, is looked for only where the plasmon lies under 5 eV.", "At 633 nm, by axis, ε is −12 + 20i along b, −4.7 + 18i at 17° from c and 6.1 + 17i at 45° from a. Depending on the polarisation, the reflectance runs from 46 to 67%, a contrast of 21 points.", "The absorption of a small sphere of it in water has no strong, clear peak between 0.5 and 5 eV, but rises to 64 μm² per μm³ by 5 eV. The sphere's plasmon needs ε₁ near −3.5 and a small ε₂.", "From 0.87 eV to 3.04 eV, ε₁ is negative for one polarisation and positive for another, and that is the widest of several such stretches. But to count as hyperbolic it has to be larger in size than ε₂ in both, and no such range is 0.05 eV wide. Within that stretch it comes nearest at 1.20 eV, where ε is −25 + 33i along b and 10 + 24i at 54° from a."]}, "run_times": {"this_property": ["r²SCAN single point with independent-particle optics (7 atoms, 480 k-points, 240-point k-mesh for the optics, 113 bands, k·p interpolation between the k-points): 1.7 min on 4 vCPUs (AMD EPYC)."]}}